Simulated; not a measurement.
{"formula": "ZnGeN2", "space_group": "P2_1/c", "property": "orbital make-up of the electronic states", "method": {"name": "r²SCAN, with Löwdin's projections of the states", "program": "our DFT code", "known_error": "In our tests on 61 crystals, our DFT code and VASP agreed within 0.05 eV on a centre and 1 point on a share nine times in ten, but another choice of orbitals often changes a share by 10 to 60% of itself, and typically moves a centre by 0.1 eV, or by 0.3 for an early metal's d and 0.7 for a metal's p."}, "notes": ["Our DFT code projects the states on free atoms' orbitals, made orthogonal by Löwdin's method, and our own script averages over energy, so counts and shares are approximate.", "A shell's centre is the mean energy of the middle 80% of its filled states, over all its element's atoms, and its marks are the means around their 10% and 90% points. Its count includes its share of the bonds, so a formally empty shell has one too.", "What a shell has below the lowest energy that is counted, as in the 2s bands of N, O and F, is left out, so its count can be short.", "In our tests against measurement (in arXiv:1505.05245 and arXiv:2007.11150), r²SCAN put the d states of Zn and Cd 1.6 to 3.2 eV too high.", "Energies are from the valence-band top, and states are counted down to −12 eV, or −17 for Zn 3d and Ge 4s. A shell may have gaps between its marks, so its centre is a mean and needn't be a level. Weight in a distant band can pull a mark far out, and the centre too.", "The shares of the highest filled and the lowest empty state are means over any states that are degenerate with them. Those within 0.3 eV can differ, since a flatter band nearby can outweigh that state.", "The remaining notes are on the crystal's structure and ground state.", "The gap in r²SCAN is typically 20 to 30% too narrow, by our tests."], "caution": "Some of these results are doubtful; see the notes after them.", "values": {"filled_shells": {"Zn 3d": {"electrons_per_atom": 10.0, "centre_eV": -5.17, "lower_mark_eV": -6.1, "upper_mark_eV": -3.2}, "Ge 4s": {"electrons_per_atom": 0.9, "centre_eV": -9.78, "lower_mark_eV": -16.7, "upper_mark_eV": -4.8}, "Ge 4p": {"electrons_per_atom": 1.2, "centre_eV": -4.31, "lower_mark_eV": -6.6, "upper_mark_eV": -1.9}, "N 2p": {"electrons_per_atom": 4.5, "centre_eV": -3.15, "lower_mark_eV": -6.9, "upper_mark_eV": -0.6}}, "shares_within_0.3_eV_of_the_valence_band_top_percent": {"N 2p": 85, "Zn 3d": 11, "Ge 4p": 1, "the rest": 4}, "shares_within_0.3_eV_of_the_conduction_band_bottom_percent": {"Ge 4s": 22, "N 2p": 8, "Ge 4p": 1, "the rest": 69}, "shares_of_the_highest_filled_state_percent": {"N 2p": 86, "Zn 3d": 10, "the rest": 3}, "shares_of_the_lowest_empty_state_percent": {"Ge 4s": 23, "N 2p": 1, "Ge 4p": 1, "the rest": 75}}, "structure": {"cell": {"a": 5.477, "b": 6.381, "c": 5.47, "beta": 91.22}, "sites": [["Zn", "4e", 0.1751, 0.1325, 0.4063], ["Ge", "4e", 0.3327, 0.6373, 0.4156], ["N", "4e", 0.2038, 0.6468, 0.101], ["N", "4e", 0.3206, 0.1218, 0.0766]], "relaxed_in": "r²SCAN", "starting_structure": "a calculated one from the Alexandria database"}, "ground_state": {"method": "r²SCAN", "program": "our DFT code", "energy_above_hull_meV_per_atom": 81, "magnetic_order": "none"}, "notes_on_the_results": {"notes": ["The rest of the states lies in shells that aren't named, such as most elements' outer s, or in no orbital, as between the atoms. At the conduction-band bottom it is so large that the named shells are a poor description. Most metals' empty p shells aren't projected on, so their neighbours' counts and shares take in part of that weight.", "The remaining notes are on the crystal's structure and ground state.", "The crystal lies 81 meV per atom above another structure of this formula, a measured one (COD 1528213) in space group Pna2_1."]}, "run_times": {"this_property": ["Our DFT code, r²SCAN single point with density of states (16 atoms, 100 k-points, 900-point k-mesh for the density of states): 24 s on 16 vCPUs (AMD EPYC)."]}}